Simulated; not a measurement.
{"formula": "Y2Zn5In", "space_group": "Cmcm", "property": "plasma frequency and Fermi velocity", "method": {"name": "r²SCAN", "program": "The DFT code and BoltzTraP2 26.3.1", "known_error": "In our tests on 28 metals, its plasma frequencies missed the measured ones by 13% in the median and were mostly too high, most of all in the magnets Fe and FeSn, at 1.7 and 2.6 times the measured."}, "notes": ["BoltzTraP2 interpolated the bands from 833 irreducible k-points. The sums over the Fermi surface are at 300 K, without spin–orbit coupling. The plasma frequency is Drude's, unscreened. All electrons are taken to have one mean free path λ, which isn't calculated. Correlations that make electrons heavier are left out."], "structure": {"cell": {"a": 4.313, "b": 16.079, "c": 9}, "sites": [["Y", "4a", 0, 0, 0], ["Y", "4c", 0, 0.202, 0.25], ["Zn", "4c", 0, 0.3911, 0.25], ["Zn", "8f", 0, 0.1876, 0.6092], ["Zn", "8f", 0, 0.3463, 0.5162], ["In", "4c", 0, 0.5532, 0.25]], "relaxed_in": "r²SCAN", "starting_structure": "a calculated one from the Alexandria database"}, "values": {"plasma_frequency_eV": 3.22, "rms_fermi_velocity_1e5_m_per_s": 3.98, "resistivity_times_mean_free_path_1e-16_ohm_m2": 20.8, "lowest_plasma_frequency_eV": 2.41, "highest_plasma_frequency_eV": 3.99, "resistivity_times_mean_free_path_along_best_axis_1e-16_ohm_m2": 14.0, "resistivity_times_mean_free_path_along_worst_axis_1e-16_ohm_m2": 32.8}, "ground_state": {"method": "r²SCAN", "program": "dft", "energy_above_hull_meV_per_atom": 23, "magnetic_order": "none"}, "notes_on_the_results": {"notes": ["The plasma frequency is 3.99 eV along a, 3.07 along c and 2.41 along b, with a root mean square of 3.22. On their own k-mesh, these sums have 0.49 states per eV and atom at the Fermi level.", "The resistivity times λ is 14.0 × 10⁻¹⁶ Ω m² along a, 23.4 along c and 32.8 along b, with a harmonic mean of 20.8."]}, "run_times": {"this_property": ["r²SCAN single point with band energies, 7 runs (16 atoms, 160 k-points): from 9 s (bands at 64 k-points) to 56 s (bands at 833 k-points) on 16 vCPUs (AMD EPYC), summing to 3.2 min.", "BoltzTraP2, band interpolation and Boltzmann transport, 4 runs (16 atoms, 10 bands): from 2 s (133 irreducible k-points) to 7 s (833 irreducible k-points) on 4 vCPUs, summing to 15 s.", "Together these used 52 vCPU-minutes."]}}